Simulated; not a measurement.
{"formula": "NaPa2WO8", "space_group": "Cmmm", "property": "refractive index and optical absorption", "method": {"name": "r²SCAN by independent particles, moved to HSE06's gap, without excitons, local fields, phonons or spin–orbit coupling", "program": "dft", "known_error": "We have no test on magnets, and in our tests on 54 other crystals with direct gaps over 1.2 eV, it missed the refractive index measured below the gap by 3% on average."}, "notes": ["Spin–orbit coupling, which is left out, may change the gap and this spectrum.", "The onsets share the error of HSE06's gap. In our one test on a magnet of a 4d or 5d metal HSE06's gap was about 2 eV wider than the measured one, and in 44 magnetic insulators of 3d metals it missed by 0.7 eV on average.", "Coordinates of k are in the reciprocal axes of the conventional cell.", "The remaining notes are on the crystal's structure and ground state.", "Few compounds of Pa have been made, so a missing competing phase is likelier than usual.", "The magnetic orders were compared without spin–orbit coupling, which is strong on W, and can change which is lowest.", "r²SCAN can choose the wrong magnetic order, or give one to a crystal that really has none."], "caution": "Some of these results are doubtful; see the notes after them.", "structure": {"cell": {"a": 6.863, "b": 6.957, "c": 7.056}, "sites": [["Na", "2a", 0, 0, 0], ["Pa", "4l", 0, 0.5, 0.2476], ["W", "2d", 0, 0, 0.5], ["O", "4g", 0.3184, 0, 0], ["O", "4h", 0.2937, 0, 0.5], ["O", "8n", 0, 0.1939, 0.3015]], "relaxed_in": "r²SCAN", "starting_structure": "a calculated one from the Alexandria database"}, "values": {"refractive_index_at_long_wavelengths": 2.32, "electronic_permittivity": 5.36, "refractive_index_at_589_nm": 2.95, "refractive_index_at_589_nm_by_polarisation": {"along a": 2.33, "along b": 3.71, "along c": 2.63}, "birefringence_at_long_wavelengths": 0.331, "birefringence_at_589_nm": 1.38, "abbe_number": null, "onset_of_direct_absorption_at_1_per_μm_eV": 1.37, "onset_above_band_gap_eV": 0.21, "onset_of_direct_absorption_at_10_per_μm_eV": 2.05, "direct_absorption_at_589_nm_per_μm": 18, "efficiency_of_an_ideal_solar_cell_0.5_μm_thick_by_direct_absorption_percent": 21.9}, "ground_state": {"method": "r²SCAN", "program": "dft", "energy_above_hull_meV_per_atom": 161, "magnetic_order": "ferromagnetic", "kind_of_order_is_decided_in_this_method": false}, "notes_on_the_results": {"notes": ["Every transition is moved up by 1.01 eV, which makes the least direct gap 1.30 eV, as in HSE06. The band gap in HSE06 is 1.16 eV, and without phonons nothing is absorbed between the two.", "The transition across r²SCAN's least direct gap, at the zone-boundary point k = (0.5, 0.5, 0), is forbidden or nearly so: its Kane energy 2|p|²/m is under 0.01 eV. No transition at that point up to 3.0 eV higher has a mean Kane energy of 1 eV.", "Some polarisation reaches 1 per μm at 1.34 eV, and at 1.87 eV all of them do, a spread of 0.52 eV. By axis, it is first reached at 1.87 eV along a, 1.85 eV along b and 1.34 eV along c. In between, the strongest absorption falls back to 0.98 per μm, at 1.45 eV.", "Up to 8 eV, the mean ε₂, smoothed by 0.1 eV, has peaks of 4.6 at 2.2 eV, 1.3 at 3.3 eV and 6.6 at 6.0 eV.", "Light of 589 nm lies above the direct gap, so the index there is the real part of a complex one, which we haven't tested and which can change fast with the wavelength. The mean index doesn't rise from 656 nm to 486, where it is 2.79 and 1.74, so it has no Abbe number.", "Sunlight (AM1.5G) offers 42.0 mA/cm² above the band gap of 1.16 eV, of which a film 500 nm thick on a mirror, with no reflection at its front, absorbs 27.8 by direct transitions. With only the radiative loss of a perfect absorber with that gap, a film's efficiency would be 21.9%. That is as uncertain as the absorption near the edge.", "The shift exceeds the gap that it corrects, so the strength of the absorption near the edge is uncertain. Where that absorption is strong, the index is uncertain too, even at long wavelengths. In a magnet one shift for all transitions is crude, and those within an ion's own shell, which colour many such crystals, are missing. With Pa, spin–orbit coupling could lower the edge by anything from almost nothing to about 1.2 eV, and no value from this spectrum is corrected for that. If p, d or f levels of Pa and W form a band edge, spin–orbit coupling mixes them, which can brighten a weak or forbidden transition, though not one that parity forbids, and can shrink the spread between polarisations. r²SCAN misplaces the f levels of Pa, so the transitions from or to them are unreliable.", "HSE06 can hold up moments and open a false gap in a compound of a 4d or 5d metal that is really a metal, as many ruthenates and molybdates are.", "The remaining notes are on the crystal's structure and ground state.", "The magnetic order is undecided, since the lowest states are too close to rank with confidence.", "Without a U, the gap in r²SCAN of a compound with moments on an open d shell can be several times too narrow."]}, "run_times": {"this_property": ["HSE06 single point with band energies (12 atoms, 45 k-points, bands at 10 k-points, spin-polarised): 2.0 min on 16 vCPUs (Intel Xeon).", "r²SCAN single point with independent-particle optics, 2 runs (12 atoms, 256 k-points, spin-polarised): 41 s (1 k-point for the optics, 44 empty bands) and 3.3 min (66 empty bands, k·p interpolation between the k-points) on 16 vCPUs (Intel Xeon).", "Together these used 97 vCPU-minutes."]}}